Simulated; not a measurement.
{"formula": "Sr4As2O", "space_group": "I4/mmm", "property": "point defect", "of": {"defect": "F on O's site"}, "method": {"name": "r²SCAN+rVV10 supercell at one k-point, searched from several starting structures in PBEsol, relaxed in VASP, given its energies by single points in our DFT code, corrected for its size, and set against HSE06's band edges", "program": "VASP 6.6.1 for the supercells' structures, with our DFT code for their energies, our DFT code for the band edges and the permittivity, and pydefect 0.10.1 for the correction", "known_error": "Twenty donors' levels were 0.15 eV from measured ones on average, but the seven deeper than 0.1 eV were 0.4 off and the worst 1.4; formation energies were 0.5 eV off for Schottky and Frenkel pairs, nearly all in halides, and a like calculation of neutral oxygen vacancies was 0.8 eV off. All those tests but the oxygen vacancies' had VASP's energies for the supercells, and not our DFT code's. The cells weren't relaxed again in our DFT code, which would usually change the energies only slightly."}, "notes": ["Charges from +1 to −1 were calculated, in a supercell of 56 atoms whose images lie 9.7 Å apart. There, at one mean-value k-point, away from Γ, VASP relaxed eleven defect structures with PBEsol, and then, with r²SCAN+rVV10, the best at each charge that the defect held. A relaxation stops, often at its first step in the second functional, once it is predicted to gain under 4 meV more in the first or 8 meV in the second, and that gain is counted. One that runs out of steps may have up to 50 meV left. The size correction (after Kumagai and Oba) uses a static permittivity of 25 to 44 by axis.", "Only the nearest neighbours are listed, so longer bonds may be left out.", "The remaining notes are on the crystal's structure and ground state.", "The gap in r²SCAN+rVV10 is typically 20 to 30% too narrow, by our tests."], "caution": "Some of these results are doubtful; see the notes after them.", "values": {"host_band_gap_eV": 1.83, "stable_charges": [1, 0], "further_charges_may_be_stable": true, "transition_levels": [{"charges": "+1/0", "above_valence_band_eV": 1.82, "below_conduction_band_eV": 0.01, "kind": "shallow donor"}], "formation_energy_with_fermi_level_at_valence_band_top_eV": {"+1": -1.22, "0": 0.6}, "formation_energy_with_fermi_level_in_mid_gap_eV": -0.31, "growth_for_these_energies": {"favours_the_defect": "most", "chemical_potentials_from_elements_at_0_K_eV": {"F": -6.42, "O": -6.28}, "in_equilibrium_with": ["elemental Sr", "solid Sr₅As₃ from the Materials Project", "solid SrF₂ from the Materials Project"]}}, "structure": {"cell": {"a": 4.827, "c": 16.284}, "sites": [["Sr", "4c", 0, 0.5, 0], ["Sr", "4e", 0, 0, 0.1731], ["As", "4e", 0, 0, 0.364], ["O", "2a", 0, 0, 0]], "relaxed_in": "r²SCAN+rVV10", "starting_structure": "a calculated one from the Materials Project"}, "ground_state": {"method": "r²SCAN+rVV10", "program": "our DFT code", "energy_above_hull_meV_per_atom": 0, "magnetic_order": "none"}, "notes_on_the_results": {"notes": ["Aligned by the mean electrostatic potential, HSE06's valence-band top lies 0.24 eV below r²SCAN+rVV10's, and its conduction-band bottom 0.10 eV above r²SCAN+rVV10's, whose gap is 1.49 eV with the supercell's settings. Unless it is said below, a deep level stays put while those edges move, so its depth changes by that edge's shift.", "The formation energies and levels are from single points in our DFT code with r²SCAN+rVV10, at the same k-point, on the structures that VASP relaxed: the perfect cell's and the defect's at charges of +1 and 0. The elements' energies are our DFT code's too, as the chemical potentials are. The structures, the spins, the orbitals that decide which states count and the band masses are VASP's. So are r²SCAN's own gap and band edges above.", "The level (+1/0) is shallow: no deeper state of its electron was found by a search that began in PBEsol, and a hydrogen-like model with a calculated band mass of 0.3 free-electron masses binds it by under 0.01 eV.", "At a charge of +1, it has 5 Sr at 2.48 to 2.64 Å, where O had 6 Sr at 2.41 to 2.82 Å (of which 1 Sr is now 3.32 Å away), and lies 0.3 Å off the site.", "At a charge of −1 the extra electrons spread widely from each of the search's usual starting structures that settled in PBEsol, whose conduction band lies too low. So four distorted starting structures were relaxed again at a k-point where that band lies 0.29 eV higher. None gave a settled structure with those electrons localised in the gap. A DX centre isn't ruled out.", "F₂ and O₂ are taken as no richer than at 1000 K and 1 bar, and all else is at 0 K. With the Fermi level less than 1.22 eV above the valence-band top its energy is below zero, so it would form until it had pushed the Fermi level back."]}, "run_times": {"this_property": ["Our DFT code, r²SCAN single point, 2 runs (7 atoms): 6 s (75 k-points) and 7 s (243 k-points) on 4 vCPUs (AMD EPYC).", "Our DFT code, r²SCAN single point with band energies, 2 runs (7 atoms, 75 k-points): 6 s (bands at 6 k-points) and 13 s (bands at 39 k-points) on 4 vCPUs (AMD EPYC).", "Our DFT code, HSE06 single point with band energies (7 atoms, 75 k-points, bands at 1 k-point): 24 s on 16 vCPUs (AMD EPYC).", "Our DFT code, r²SCAN single point with band energies (7 atoms, 147 k-points, bands at 4 k-points): 8 s on 4 vCPUs (AMD EPYC).", "Our DFT code, r²SCAN DFPT Γ-point phonons, permittivity and Born charges with their ground state (7 atoms, 72 k-points, further k-points of its own for the field's response): 18 s on 16 vCPUs (AMD EPYC).", "Our DFT code, r²SCAN DFPT Γ-point phonons with their ground state (7 atoms, 392 k-points): 32 s on 16 vCPUs (AMD EPYC).", "pydefect, finite-size charge corrections, 12 runs: 2 to 5 s each on 4 vCPUs (AMD EPYC), summing to 34 s.", "Our DFT code, r²SCAN+rVV10 single point, 3 runs (56 atoms, 1 k-point): from 93 s (charged cell) to 3.9 min (spin-polarised) on 4 vCPUs (Intel Xeon), summing to 7.1 min.", "Our DFT code, r²SCAN+rVV10 single point with band energies (7 atoms, 147 k-points, bands at 4 k-points): 19 s on 4 vCPUs (Intel Xeon).", "Its runs, timed or not, include those on the perfect crystal, and any on an element, but not those behind its hull of competing phases."]}}